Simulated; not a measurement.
{"formula": "Rb2PdP2", "space_group": "Cmcm", "property": "band gap", "method": {"name": "HSE06, without phonons or spin–orbit coupling, but for the values that name the coupling", "program": "dft", "known_error": "In our tests on nine compounds of Pd, Pt or Ir without moments, none an oxide, fluoride or chloride, HSE06 missed the measured gap by 0.3 eV on average, either way."}, "notes": ["HSE06's band edges were sought on its k-mesh, at points where the ground state's bands lie at or near their edges, and where its own levels pointed to a narrower gap. So a place that symmetry doesn't fix is usually taken from those bands, and is only rough.", "Coordinates of k are in the reciprocal axes of the conventional cell."], "values": {"band_gap_eV": 1.77, "gap_type": "indirect", "valence_top_at": "zone-boundary point k = (0, 1, 0.5)", "conduction_bottom_at": "near k = (0.58, 0, 0.33)", "least_direct_gap_eV": 1.99, "least_direct_gap_at": "Γ", "band_gap_with_spin_orbit_eV": 1.76}, "structure": {"cell": {"a": 6.526, "b": 14.4, "c": 5.987}, "sites": [["Rb", "4c", 0, 0.2113, 0.25], ["Rb", "4c", 0, 0.5826, 0.25], ["Pd", "4a", 0, 0, 0], ["P", "8g", 0.1662, 0.8929, 0.25]], "relaxed_in": "r²SCAN+rVV10", "starting_structure": "a calculated one from the Materials Project"}, "ground_state": {"method": "r²SCAN+rVV10", "program": "dft", "energy_above_hull_meV_per_atom": 0, "band_gap_eV": 1.15, "magnetic_order": "none"}, "notes_on_the_results": {"notes": ["The gap with spin–orbit coupling is HSE06's, less the 0.01 eV that the coupling takes from the gap in r²SCAN on this structure."]}, "run_times": {"this_property": ["HSE06 single point with band energies (10 atoms, 48 k-points, bands at 6 k-points): 17 s on 16 vCPUs (AMD EPYC).", "r²SCAN single point, 2 runs (10 atoms): 7 s (36 k-points) and 11 s (160 k-points) on 4 vCPUs (AMD EPYC).", "r²SCAN single point with band energies, 4 runs (10 atoms, 36 k-points): from 8 s (bands at 10 k-points) to 16 s (bands at 64 k-points) on 4 vCPUs (AMD EPYC), summing to 44 s.", "r²SCAN+SOC single point with band energies (10 atoms, 36 k-points, with a search for the band edges over many further k-points): 11 s on 16 vCPUs (AMD EPYC).", "Together these used 12 vCPU-minutes.", "Of these, the runs added for a study of the band edges with spin–orbit coupling (methods run: r²SCAN, r²SCAN+SOC) used 7.1 vCPU-minutes.", "A calculation may also rest on runs that weren't added for it."]}}